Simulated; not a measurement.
{"formula": "AcBiPa2O8", "space_group": "Pmmm", "property": "band gap", "method": {"name": "HSE06, without phonons or spin–orbit coupling, but for the values that name the coupling", "program": "dft", "known_error": "In our three tests on gaps that end in an empty f level, HSE06 without spin–orbit coupling lay 0 to 1.1 eV above the measured optical gap."}, "notes": ["The change that spin–orbit coupling makes to the gap is from HSE06 made self-consistent with it.", "Coordinates of k are in the reciprocal axes of the conventional cell.", "The remaining notes are on the crystal's structure and ground state.", "Few compounds of Pa have been made, so a missing competing phase is likelier than usual."], "values": {"band_gap_eV": 3.2, "gap_type": "indirect", "valence_top_at": "zone-boundary point k = (0.5, 0.5, 0.5)", "conduction_bottom_at": "zone-boundary point k = (0.5, 0.5, 0)", "least_direct_gap_eV": 3.38, "least_direct_gap_at": "zone-boundary point k = (0.5, 0.5, 0)", "band_gap_with_spin_orbit_eV": 3.13, "least_direct_gap_with_spin_orbit_eV": 3.31}, "structure": {"cell": {"a": 3.882, "b": 5.687, "c": 7.724}, "sites": [["Bi", "1a", 0, 0, 0], ["Ac", "1c", 0, 0, 0.5], ["Pa", "2t", 0.5, 0.5, 0.2468], ["O", "2o", 0.5, 0.2696, 0], ["O", "2p", 0.5, 0.2805, 0.5], ["O", "4u", 0, 0.2759, 0.2431]], "relaxed_in": "r²SCAN", "starting_structure": "a calculated one from the Alexandria database"}, "ground_state": {"method": "r²SCAN", "program": "dft", "energy_above_hull_meV_per_atom": 47, "band_gap_eV": 2.16, "band_gap_with_spin_orbit_eV": 2.06, "magnetic_order": "none"}, "run_times": {"this_property": ["HSE06 single point with band energies, 2 runs (12 atoms): 1.7 min (45 k-points, bands at 2 k-points) and 5.5 min (72 k-points, bands at 6 k-points) on 16 vCPUs (Intel Xeon).", "HSE06+SOC single point with band energies (12 atoms, 45 k-points, bands at 2 k-points): 5.8 min on 32 vCPUs (Intel Xeon).", "Together these used 5.0 vCPU-hours."]}}